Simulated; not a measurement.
{"material": "amorphous Hf₇₂Mg₂₁Si₇ oxide", "family": "amorphous high-κ oxides", "design": {"base": "Hf", "second": "Si", "second_percent": 7, "third": "Mg", "third_percent": 21, "fourth": null, "fourth_percent": 0, "nitrogen": 0}, "nominal_atomic_percent": {"Hf": 25.81, "Mg": 7.53, "O": 64.16, "Si": 2.51}, "method": "One cell of this glass, which learned potentials quenched from the melt and DFT then relaxed. One cell's values scatter about the glass's. Springs kept the hot anions from pairing. So fast a quench leaves more disorder than a real glass has, and the composition may really crystallise or unmix. VASP then calculated the cells in r²SCAN+rVV10 at one k-point, without spin. A cell counts as relaxed if no force is over 0.15 eV/Å. A learned potential proposes how the ions follow a strain or a field, and directions in which it slides are pinned. That can leave one cell's modulus a fifth too high. The moduli are Voigt's averages, an upper bound. Neighbours are counted within 1.32 times the cation's usual distance to its three nearest anions, and their means are over the cations. The mean bond length averages each kind of bond's median. The formation energy is from the elements' crystals and molecules, whose runs had their own cutoff and k-meshes, with no correction. The electrons' responses are plain r²SCAN's. The spectrum is of independent electrons on a finer mesh, with the empty bands raised by HSE06's shift. Tauc's line is fitted where α is 30,000 to 200,000 per cm, and no gap is given where it ends well below the cells' lowest transitions. The index is at 633 nm, from ε∞ in a finite field, with that spectrum's dispersion.", "check_against_measurements": {"summary": "Against measurements on dense films and bulk glasses of oxides and oxynitrides, this method's mean error, and its root-mean-square error in a change, were: density 1% low and 5% (45 cases); Young's modulus 18% low and 21% (29 cases); index 1% high and 3% (34 cases); dielectric constant κ 3% low and 37% (76 cases); Tauc gap 13% low and 23% (31 cases, and 1 with no value). Over amorphous materials of all sorts, they were 1% high and 2% for 50 bond lengths, and 1% high and 13% for 53 coordination numbers. No formation energy or thermal conductivity was compared.", "properties": {"density": {"bar": "met", "least_change_taken_as_resolved": "12%"}, "Young's modulus": {"bar": "missed, with an error in a change of 21% (23% among films), against a bar of 11% and 64% for predicting no change", "least_change_taken_as_resolved": "26%"}, "refractive index": {"bar": "missed, with an error in a change of 4.1% among films, against a bar of 3.5% and 19% for predicting no change", "least_change_taken_as_resolved": "7%"}, "dielectric constant κ": {"bar": "missed, with an error in a change of 37% (45% among films), against a bar of 15% and 90% for predicting no change", "least_change_taken_as_resolved": "57%"}, "Tauc gap": {"bar": "missed, with an error in a change of 23%, against a bar of 9% and 39% for predicting no change", "least_change_taken_as_resolved": "26%"}, "mean bond length": {"bar": "missed, with an error in a change of 2.7% among films, against a bar of 2% and 22% for predicting no change", "least_change_taken_as_resolved": "4%"}, "mean coordination number": {"bar": "missed, with an error in a change of 13% (15% among films), against a bar of 10% and 69% for predicting no change", "least_change_taken_as_resolved": "17%"}}}, "atoms_in_the_cell": {"Hf": 26, "Mg": 7, "O": 65, "Si": 3}, "density_g_per_cm3": 8.024, "youngs_modulus_gpa": 151.757, "mean_coordination": 5.972, "mean_bond_length_angstrom": 2.07, "formation_energy_ev_per_atom": -3.543, "bulk_modulus_gpa": 136.73, "shear_modulus_gpa": 57.702, "failures": [], "structure_from_the_learned_potential": {"cubic_cell_side_angstrom": 10.778, "positions_angstrom": {"Hf": [[5.877, 1.275, 4.003], [5.975, 9.792, 0.9], [8.236, 0.351, 9.436], [0.725, 2.507, 2.188], [1.024, 6.777, 8.375], [8.881, 5.529, 8.188], [8.755, 7.464, 0.07], [8.208, 2.383, 5.789], [2.432, 10.013, 3.981], [0.351, 5.011, 5.048], [3.193, 6.604, 3.164], [4.395, 1.191, 9.656], [5.093, 8.622, 5.056], [6.554, 7.823, 7.817], [5.226, 3.889, 1.268], [1.868, 3.954, 10.257], [10.564, 9.67, 1.571], [8.389, 4.571, 3.255], [3.001, 9.032, 7.753], [3.857, 5.653, 7.156], [8.788, 7.94, 4.713], [3.888, 6.713, 10.485], [9.434, 3.811, 0.101], [0.393, 10.635, 6.492], [1.061, 0.919, 9.363], [6.529, 3.151, 8.434]], "Mg": [[0.551, 6.251, 1.801], [9.616, 8.931, 8.01], [8.203, 1.646, 1.9], [2.606, 9.328, 0.384], [6.634, 5.224, 5.891], [9.518, 0.221, 4.069], [3.342, 1.465, 6.66]], "O": [[4.598, 10.44, 4.148], [8.816, 9.628, 0.186], [4.894, 1.768, 7.918], [9.757, 8.951, 6.066], [1.389, 1.377, 7.367], [5.468, 5.965, 1.275], [0.97, 10.402, 0.08], [9.35, 9.149, 3.239], [2.505, 7.191, 6.99], [0.913, 8.993, 7.793], [5.158, 6.644, 5.885], [7.293, 6.375, 3.35], [7.069, 3.895, 4.557], [2.671, 2.311, 9.427], [2.6, 2.613, 1.148], [2.35, 1.03, 2.943], [7.866, 6.716, 6.701], [2.378, 7.843, 9.628], [6.164, 0.038, 10.02], [1.342, 6.108, 3.639], [7.715, 9.314, 8.355], [8.505, 1.845, 10.75], [5.107, 7.727, 3.078], [10.634, 4.833, 9.422], [2.435, 5.294, 8.742], [0.321, 2.411, 10.553], [7.509, 6.752, 9.306], [8.973, 5.659, 1.048], [7.09, 3.695, 1.816], [3.018, 10.518, 9.154], [7.97, 4.215, 9.529], [10.692, 5.764, 6.891], [1.509, 3.395, 3.901], [9.641, 6.119, 4.16], [5.399, 4.401, 7.336], [7.988, 4.085, 7.034], [10.548, 7.756, 0.925], [2.634, 4.675, 5.728], [6.396, 1.544, 5.82], [9.695, 3.669, 4.767], [4.483, 8.526, 0.399], [6.582, 0.279, 2.222], [2.567, 6.773, 1.341], [7.062, 8.027, 1.276], [10.289, 0.839, 2.287], [3.106, 8.152, 4.477], [9.578, 3.25, 2.129], [3.857, 2.404, 4.978], [1.716, 9.232, 2.281], [3.991, 0.258, 0.924], [7.017, 8.777, 5.052], [5.525, 2.834, 10.321], [3.699, 4.706, 0.071], [7.782, 1.682, 7.997], [3.874, 4.648, 3.348], [0.778, 4.416, 1.162], [2.661, 10.303, 6.178], [4.964, 9.055, 7.073], [9.914, 7.313, 9.032], [4.822, 6.875, 8.661], [0.639, 10.493, 4.534], [9.628, 1.003, 5.898], [10.079, 0.109, 8.552], [4.76, 2.245, 2.452], [7.968, 1.484, 3.86]], "Si": [[3.456, 1.455, 1.876], [6.288, 6.972, 2.264], [3.063, 3.696, 4.453]]}}, "structure_relaxed_by_dft": {"cubic_cell_side_angstrom": 10.709, "positions_angstrom": {"Hf": [[6.036, 1.489, 3.898], [6.291, 9.664, 0.88], [8.084, 0.37, 9.282], [0.698, 2.466, 2.034], [1.034, 6.772, 8.318], [8.8, 5.514, 8.098], [8.65, 7.436, 0.091], [8.111, 2.232, 5.941], [2.612, 10.099, 4.111], [0.297, 4.962, 4.987], [2.975, 6.867, 3.074], [4.406, 1.165, 9.598], [5.196, 8.71, 4.9], [6.546, 7.874, 7.542], [4.997, 3.87, 1.322], [1.868, 3.94, 10.117], [0.189, 9.538, 2.009], [8.166, 4.147, 3.386], [3.142, 8.911, 7.746], [3.772, 5.752, 6.978], [8.866, 7.758, 4.803], [4.054, 6.71, 10.372], [9.391, 3.782, 0.028], [0.469, 10.513, 6.412], [1.092, 0.738, 9.365], [6.381, 3.27, 8.469]], "Mg": [[10.669, 6.059, 1.985], [9.612, 8.915, 8.03], [8.252, 1.555, 1.789], [2.784, 9.213, 0.39], [6.525, 5.185, 5.774], [9.398, 0.233, 4.05], [3.254, 1.589, 6.685]], "O": [[4.639, 10.487, 3.994], [8.202, 9.507, 0.071], [4.866, 1.866, 7.848], [9.907, 8.748, 6.106], [1.313, 1.365, 7.389], [5.544, 5.856, 1.183], [1.055, 10.229, 0.283], [9.335, 9.037, 3.353], [2.365, 7.237, 6.862], [0.998, 9.102, 7.9], [5.192, 6.71, 5.837], [7.002, 5.906, 3.521], [6.7, 3.507, 4.707], [2.628, 2.23, 9.403], [2.678, 2.741, 1.164], [2.176, 0.957, 2.764], [7.895, 6.632, 6.553], [2.439, 7.775, 9.527], [6.103, 0.07, 9.917], [1.209, 6.195, 3.587], [7.704, 9.359, 8.064], [8.452, 1.869, 10.595], [5.066, 7.593, 3.075], [10.541, 4.709, 9.242], [2.381, 5.237, 8.529], [0.371, 2.312, 10.58], [7.399, 6.835, 9.149], [8.922, 5.616, 0.937], [6.874, 3.462, 1.945], [3.05, 10.4, 9.124], [7.87, 4.286, 9.496], [10.578, 5.792, 6.781], [1.411, 3.427, 3.793], [9.503, 5.913, 3.895], [5.293, 4.545, 7.392], [7.825, 4.08, 7.001], [10.365, 7.834, 1.107], [2.535, 4.784, 5.58], [6.549, 0.972, 5.665], [9.524, 3.621, 4.955], [4.748, 8.494, 0.311], [6.688, 0.305, 2.245], [2.748, 6.866, 1.163], [7.179, 7.816, 1.578], [10.167, 0.769, 2.22], [3.189, 8.228, 4.607], [9.521, 3.258, 2.082], [3.701, 2.489, 4.967], [2.077, 8.932, 2.459], [3.942, 0.275, 0.873], [7.125, 8.618, 5.14], [5.448, 2.818, 10.318], [3.713, 4.715, 10.611], [7.61, 1.768, 7.938], [3.746, 4.746, 3.208], [0.744, 4.456, 1.06], [2.663, 10.343, 6.165], [4.994, 9.178, 6.873], [9.87, 7.273, 9.04], [4.647, 7.168, 8.401], [0.649, 10.344, 4.383], [9.552, 0.871, 5.903], [9.983, 0.101, 8.622], [4.623, 2.211, 2.519], [8.114, 1.758, 3.769]], "Si": [[3.396, 1.434, 1.832], [6.249, 6.735, 2.366], [2.971, 3.773, 4.324]]}}, "run_times": ["melt and quench on the learned potential PET-MAD-S 1.6 (with VASP's single points, to correct its pressure), 6 runs (98 to 101 atoms): 5,892 to 6,505 s each on 4 vCPUs (AMD EPYC).", "r²SCAN+rVV10 relaxation in VASP, 6 runs (98 to 101 atoms): 331 to 961 s each on 16 vCPUs (AMD EPYC).", "r²SCAN response to a field in VASP, 4 runs (98 to 101 atoms): 1,360 to 1,812 s each on 16 vCPUs (AMD EPYC).", "r²SCAN+rVV10 force constants in VASP, 4 runs (98 to 101 atoms): 451 to 840 s each on 16 vCPUs (AMD EPYC, Intel Xeon).", "r²SCAN+rVV10 elastic constants in VASP, 6 runs (98 to 101 atoms): 1,004 to 1,441 s each on 16 vCPUs (AMD EPYC).", "HSE06 levels in VASP, 4 runs (98 to 101 atoms): 209 to 317 s each on 16 vCPUs (AMD EPYC, Intel Xeon).", "r²SCAN optical spectrum in VASP, 4 runs (98 to 101 atoms): 598 to 924 s each on 16 vCPUs (AMD EPYC, Intel Xeon)."]}